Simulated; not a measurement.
{"formula": "Cu2SO4", "space_group": "Fddd", "property": "quasiparticle band gap", "method": {"name": "G₀W₀ from r²SCAN with the DFT code's correction for the incomplete basis, without phonons or spin–orbit coupling, but for the values that name the coupling", "program": "The DFT code, with the basis correction from", "known_error": "In our tests on 40 compounds of Cu, G₀W₀ from r²SCAN with the basis correction and the self-energy's diagonal alone missed 26 measured band gaps by 0.3 eV on average (by 14% in the median) and by 0.8 at worst, and was too wide in 6 and too narrow in 20. It lay from 0.19 eV below to 0.78 eV above the 14 measured optical gaps, which excitons can lower, and differed from them by 7% in the median. Spin–orbit coupling was included in those tests."}, "notes": ["For the gap with spin–orbit coupling, each band edge is moved as the coupling moves it in r²SCAN.", "Excitons absorb light below this gap: by some tens of meV in a covalent semiconductor, by up to several tenths of an eV in an oxide, and by 1 to 4 eV where molecular ions or separate groups, such as NO₂⁻ or VO₄³⁻, hold them.", "Coordinates of k are in the reciprocal axes of the conventional cell.", "The remaining notes are on the crystal's structure and ground state.", "r²SCAN binds monovalent Cu in oxides too weakly against divalent Cu and the metal, by about 0.1 eV for each Cu atom in our test against measurement. So it makes Cu₂O unstable against CuO and Cu, though the real one is stable."], "caution": "Some of these results are doubtful; see the notes after them.", "structure": {"origin_choice": 2, "cell": {"a": 4.298, "b": 10.918, "c": 14.479}, "sites": [["Cu", "16g", 0.125, 0.125, 0.4303], ["S", "8a", 0.125, 0.125, 0.125], ["O", "32h", 0.0709, 0.2971, 0.4355]], "relaxed_in": "r²SCAN+rVV10", "starting_structure": "a calculated one from the Materials Project"}, "values": {"band_gap_eV": 3.38, "gap_type": "indirect, but nearly direct", "valence_top_at": "near k = (0.18, 1, 1)", "conduction_bottom_at": "Γ", "least_direct_gap_eV": 3.41, "least_direct_gap_at": "Γ", "numerical_error_eV": 0.25, "quasiparticle_weight_at_valence_top": 0.69, "quasiparticle_weight_at_conduction_bottom": 0.76, "gap_between_the_same_states_in_r²SCAN_eV": 1.59, "gap_between_the_same_states_with_bare_exchange_eV": 11.7, "band_gap_with_spin_orbit_eV": 3.37, "least_direct_gap_with_spin_orbit_eV": 3.4}, "ground_state": {"method": "r²SCAN+rVV10", "program": "dft", "energy_above_hull_meV_per_atom": 86, "band_gap_eV": 1.56, "magnetic_order": "none"}, "notes_on_the_results": {"notes": ["G₀W₀ starts from r²SCAN without rVV10, whose gap on this structure is 1.59 eV.", "Other k-points, in another valley or along a flat band, lie so near an edge in energy that whether the gap is direct is too close to tell. Taken at face value, the valence band is 0.02 eV lower at the zone-boundary point k = (0, 1, 0) than at a point near k = (0.18, 1, 1).", "On 48 k-points, with the screening and the empty bands cut off at 100 eV, G₀W₀'s gap is an unconverged 3.09 eV between the final edge states. Extrapolating the mesh, from 24 and 48 points, changes that by −0.01 eV. The DFT code's own correction for the incomplete basis, taken from two further runs on that finer mesh, one without it and one with it and with the program's own choice of bands and screening cutoff, changes it by +0.29 eV. An edge lies between the mesh's points, where the correction is interpolated. The numerical error is about ±0.25 eV, mostly from the basis. The basis's share of that error isn't measured for this crystal, but is taken as 40% of the correction, and at least 0.25 eV.", "G₀W₀ more than doubles r²SCAN's gap, so it depends more than usual on that start. In our tests on 14 such crystals (with an extrapolated basis), a start from HSE06 gave 0.1 to 1.3 eV more, with a median of 0.45.", "The compact d levels of Cu converge very slowly with the basis in GW, so where they form a band edge, the gap rests on the DFT code's correction for that basis, and may be off by a few tenths of an eV.", "Spin–orbit coupling changes r²SCAN's gap by under 0.02 eV.", "As is usual, this G₀W₀ takes only the self-energy's diagonal, and linearises the quasiparticle equation. The weights Z are from the runs without the basis correction.", "The DFT code gives the quasiparticle levels and their correction for the basis, and our own scripts extrapolate them in k-points and interpolate them onto a denser mesh of k-points."]}, "run_times": {"this_property": ["G₀W₀@r²SCAN quasiparticle energies with their ground state (14 atoms, 24 k-points, 454 bands, 100 eV screening cutoff): 28 s on 4 vCPUs (AMD EPYC).", "G₀W₀@r²SCAN quasiparticle energies with their ground state (14 atoms, 48 k-points, 454 bands, 100 eV screening cutoff): 18 s on 16 vCPUs (AMD EPYC).", "r²SCAN+rVV10 single point with band energies, 2 runs (14 atoms, 81 k-points): 9 s (bands at 12 k-points) and 9 s (bands at 2 k-points) on 4 vCPUs (AMD EPYC).", "G₀W₀@r²SCAN quasiparticle energies without the basis correction, with their ground state (14 atoms, 48 k-points, 454 bands, 100 eV screening cutoff): 48 s on 4 vCPUs (Intel Xeon).", "G₀W₀@r²SCAN quasiparticle energies with the basis correction, with their ground state (14 atoms, 48 k-points, 310 bands, 100 eV screening cutoff): 54 s on 4 vCPUs (Intel Xeon).", "r²SCAN single point, 2 runs (14 atoms): 10 s (81 k-points) and 18 s (240 k-points) on 4 vCPUs (AMD EPYC).", "r²SCAN single point with band energies (14 atoms, 81 k-points, bands at 95 k-points): 8 s on 16 vCPUs (AMD EPYC).", "r²SCAN single point with band energies, 2 runs (14 atoms, 81 k-points): 9 s (bands at 7 k-points) and 12 s (bands at 21 k-points) on 4 vCPUs (AMD EPYC).", "r²SCAN+SOC single point with band energies (14 atoms, 81 k-points, with a search for the band edges over many further k-points): 11 s on 16 vCPUs (AMD EPYC).", "r²SCAN single point with band energies (14 atoms, 81 k-points, bands at 1 k-point): 8 s on 4 vCPUs (AMD EPYC).", "Together these used 24 vCPU-minutes."]}}